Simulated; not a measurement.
{"series": "Loss of H from MHF3 as a radical, in the gas", "what_changes": "the central atom, M", "about": "These values are gathered from the members' own records, and the series may have further members that aren't given here. A pair of members is compared in the methods that have both. The methods disagree on it if two put it in opposite orders, each by more than any stated margin, and it's otherwise too close to tell if one is within that margin. Signs are counted likewise. A percentage is null where the mean size is within the margin. Agreement between methods doesn't show that they're right.", "quantities": [{"quantity": "the reaction's enthalpy at 298 K, in kJ/mol", "methods_and_checks": ["Single points, in Gaussian bases, on PBE0-D3(BJ) structures, with shared vibrational and spin–orbit terms. CCSD(T) is in a triple-zeta basis, with MP2's correction to quadruple zeta. A member may never have been made. The check that follows covers only the members that are marked as within it. On 36 measured main-group bond enthalpies (nearly all to H, halogens or alkyls, and none of them to Ga or In), ωB97M-V is off by a mean of 10 kJ/mol (3.1%), and passes the marks that were set beforehand."], "members": [{"member": "CHF3", "note": "It's within the check.", "ωB97M-V": 445.8, "PBE0-D3(BJ)": 425.0, "r²SCAN-D4": 419.9, "ωB97M(2)": 445.4, "CCSD(T)": 446.9}, {"member": "SiHF3", "note": "It's within the check.", "ωB97M-V": 422.1, "PBE0-D3(BJ)": 398.0, "r²SCAN-D4": 398.3, "ωB97M(2)": 419.0, "CCSD(T)": 422.7}, {"member": "GeHF3", "note": "It's within the check.", "ωB97M-V": 353.2, "PBE0-D3(BJ)": 343.8, "r²SCAN-D4": 343.3, "ωB97M(2)": 359.7, "CCSD(T)": 369.8}], "agreement": {"margin": 4.0, "all methods": {"on_each_member's_sign": {"agree": 3, "disagree": 0}, "on_each_pair's_order": {"agree": 3, "disagree": 0}}, "PBE0-D3(BJ) against ωB97M-V": {"on_each_member's_sign": {"agree": 3, "disagree": 0}, "on_each_pair's_order": {"agree": 3, "disagree": 0}, "mean_difference": -18.1, "mean_absolute_difference_as_percent_of_the_mean_size": 4.4, "mean_absolute_difference_in_changes_between_members_as_percent_of_their_mean_size": 15.9}, "r²SCAN-D4 against ωB97M-V": {"on_each_member's_sign": {"agree": 3, "disagree": 0}, "on_each_pair's_order": {"agree": 3, "disagree": 0}, "mean_difference": -19.9, "mean_absolute_difference_as_percent_of_the_mean_size": 4.9, "mean_absolute_difference_in_changes_between_members_as_percent_of_their_mean_size": 17.3}, "ωB97M(2) against ωB97M-V": {"on_each_member's_sign": {"agree": 3, "disagree": 0}, "on_each_pair's_order": {"agree": 3, "disagree": 0}, "mean_difference": 1.0, "mean_absolute_difference_as_percent_of_the_mean_size": 0.8, "mean_absolute_difference_in_changes_between_members_as_percent_of_their_mean_size": 10.4}, "CCSD(T) against ωB97M-V": {"on_each_member's_sign": {"agree": 3, "disagree": 0}, "on_each_pair's_order": {"agree": 3, "disagree": 0}, "mean_difference": 6.1, "mean_absolute_difference_as_percent_of_the_mean_size": 1.5, "mean_absolute_difference_in_changes_between_members_as_percent_of_their_mean_size": 17.3}}}, {"quantity": "the length of the bond that breaks, in Å", "methods_and_checks": ["Relaxed in PBE0-D3(BJ), in the DFT code. On 33 measured gas-phase bond lengths, PBE0-D3(BJ) is off by a mean of 0.009 Å (0.5%), and passes the marks that were set beforehand."], "members": [{"member": "CHF3", "PBE0-D3(BJ)": 1.091}, {"member": "SiHF3", "PBE0-D3(BJ)": 1.46}, {"member": "GeHF3", "PBE0-D3(BJ)": 1.507}]}]}